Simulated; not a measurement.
{"formula": "Sr2CoTeO6", "space_group": "P-1", "property": "magnetic ordering temperature, exchange couplings and magnons", "method": {"name": "r²SCAN+U (U = 2.3 eV on Co) fit to collinear orders' energies, with a classical Monte Carlo", "program": "The DFT code and UppASD 6.0.2", "known_error": "On oxides and fluorides with a U it was mostly too low, and came within a quarter of the measured ordering temperature for 7 of 9 in our first test but only 1 of 11 in a second, where it gave 0.1 to 2 times the measured one, and it was far too high for a ferromagnetic iodide."}, "notes": ["The couplings are from the energies of collinear orders, with the relaxed crystal held. 21 runs were made, in cells of up to 40 atoms. The k-meshes have 16 to 36 points.", "The magnons are from linear spin-wave theory without anisotropy.", "The Curie–Weiss temperature is much rougher than an ordering temperature, and can have the wrong sign where couplings compete.", "A coupling's neighbours are the number of such pairs that an atom of its first site has, on average.", "With the same couplings, quantum spins S would have mean-field and Curie–Weiss temperatures (S + 1)/S times as large as these classical ones.", "With a U the couplings and magnons may still be too strong. Classical spins order too low, which can hide that in the temperature.", "The values leave out spin–orbit coupling.", "The remaining notes are on the crystal's structure and ground state.", "In our tests on oxides, the gap in r²SCAN with a U missed measured ones by 0.5 eV on average, and was about as often too wide as too narrow.", "r²SCAN+U can choose the wrong magnetic order, or give one to a crystal that really has none.", "With a U, an order of the d orbitals can distort a crystal far more than it really does."], "caution": "Some of these results are doubtful; see the notes after them.", "values": {"neel_temperature_K": 24, "mean_field_temperature_K": 41, "curie_weiss_temperature_K": -87, "model_keeps_the_order": true, "magnon_bandwidth_meV": 12, "fastest_magnon_speed_km_per_s": 7.0, "slowest_magnon_speed_km_per_s": 1.9, "mean_spins_with_what_they_induce_μB": {"Co": 3.0}, "chief_couplings": [{"pair": "Co–Co", "distance_Å": 5.61, "neighbours": 2, "spins": "opposed", "J_meV": -2.46}, {"pair": "Co–Co", "distance_Å": 5.61, "neighbours": 2, "spins": "opposed", "J_meV": -2.27}, {"pair": "Co–Co", "distance_Å": 5.61, "neighbours": 2, "spins": "parallel", "J_meV": -1.91}, {"pair": "Co–Co", "distance_Å": 5.64, "neighbours": 2, "spins": "opposed", "J_meV": -1.68}, {"pair": "Co–Co", "distance_Å": 5.64, "neighbours": 2, "spins": "parallel", "J_meV": -1.59}, {"pair": "Co–Co", "distance_Å": 5.67, "neighbours": 2, "spins": "opposed", "J_meV": -1.89}, {"pair": "Co–Co", "distance_Å": 7.93, "neighbours": 2, "spins": "parallel", "J_meV": 0.3}, {"pair": "Co–Co", "distance_Å": 7.98, "neighbours": 2, "spins": "parallel", "J_meV": 0.2}]}, "measured": ["Measured on Sr2CoTeO6 (P21/c): Néel temperature 15 K (on a powder)."], "structure": {"cell": {"a": 5.603, "b": 5.613, "c": 5.614, "alpha": 60.35, "beta": 60.73, "gamma": 60.29}, "sites": [["Sr", "2i", 0.2481, 0.2507, 0.2528], ["Co", "1a", 0, 0, 0], ["Te", "1h", 0.5, 0.5, 0.5], ["O", "2i", 0.2196, 0.3017, 0.7203], ["O", "2i", 0.2454, 0.7829, 0.6956], ["O", "2i", 0.3176, 0.7368, 0.2037]], "relaxed_in": "r²SCAN+U (U = 2.3 eV on Co)", "starting_structure": "a calculated one from the Alexandria database"}, "ground_state": {"method": "r²SCAN+U", "program": "dft", "energy_above_hull_meV_per_atom": 0, "magnetic_order": "antiferromagnetic"}, "notes_on_the_results": {"notes": ["They are fitted to E = −Σ J e·e over pairs of unit vectors, so a positive J favours parallel spins. There are 8 couplings, out to 8.0 Å, which take in those of longer bonds. The fit has no separate term for one bond within that reach, at 7.98 Å, so its coupling is either missing or taken in by others. The fit misses the energies by 0.06 meV per spin, where those energies span 17 meV per spin. With only 7 of the couplings it misses by 0.19, so the others may be standing in for something else, and the results are rough.", "All of one atom's couplings add up to: Co +10.6 meV. In such a sum each counts as positive where it favours this order. In the model, parallel spins lie 17 meV per spin above this order, with the structure held.", "In the model this order is stable against every small turn, so no spiral, canting or other order lies lower.", "Couplings that oppose this order cancel 40% of those that favour it. The Monte Carlo's figure is sensitive to errors in that share.", "The remaining notes are on the crystal's structure and ground state.", "The crystal's relaxation began in space group C2/m with 10 atoms in the primitive cell, and didn't keep that symmetry."]}, "run_times": {"this_property": ["r²SCAN+U single point, 21 runs (spin-polarised): from 6 s (20 atoms, 36 k-points) to 48 s (40 atoms, 16 k-points) on 16 vCPUs, summing to 7.7 min.", "UppASD, classical Heisenberg Monte Carlo temperature scan with the model's ground state and spin waves (2 spins and 16 couplings per cell, supercells of some thousands of spins): 17 s on 16 vCPUs (AMD EPYC).", "Together these used 2.1 vCPU-hours."]}}